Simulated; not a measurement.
{"material": "amorphous MgSiO₃ on Si", "family": "amorphous insulators on silicon, germanium and other cubic channels", "design": {"channel": "Si", "host": "Mg", "guest": "Si", "share": 0.5, "nitrogen": 0}, "what": "one periodic stack of amorphous MgSiO₃ and Si(001), with two interfaces", "formula": "Mg27O97Si115", "method": "A stack is periodic, with two abrupt interfaces on Si(001), and has no native oxide, interlayer, hydrogen or fixed charge. The insulator has just enough extra anions to take the electrons of the faces' cut bonds. The insulator was melted and quenched between the faces by the learned potential PET-MAD, with every mass set to 25 u, under restraints that keep the channel whole, its back bonds free of anions, the anions apart and the film unpolarised. Then r²SCAN relaxed it for up to about eight steps at one k-point, with the channel's inner planes held, and lined up the two sides by the potentials at their atoms. The insulator's edges are medians over 6 cells of the glass alone, which PET-MAD quenched and r²SCAN relaxed. They are from PBE0 with 1/ε∞ of exact exchange, in one snapshot of PET-MAD's zero-point and 300 K vibrations. The channel's edges are HSE06's at r²SCAN's lattice, with the valence edge raised as spin–orbit coupling raises r²SCAN's. The code is our DFT code, but for the channel's lattice and spin–orbit shift and the glass's ε∞, which are VASP's.", "check_against_measurements": {"summary": "This method failed its check, against internal photoemission from one group on 12 channels and photoemission from seven groups on silicon. Between channels, a change in the insulator's conduction edge over the channel's valence edge was 0.68 eV off (root mean square), where 0.5 was allowed and predicting no change gives 0.70. A change of insulator was 0.69 eV off for electrons, against 0.64, and 0.87 for holes, against 0.92. Without silica, both were about twice as far off as predicting no change. Against internal photoemission, the conduction edges of insulators other than silica lay 0.5 eV too low on silicon, on average, and 0.5 eV too high on germanium. Barriers for holes were 0.7 eV too high on average, and Al₂O₃'s and HfO₂'s on silicon 0.9 to 2.3 eV too high. Nine of the alloy channels weren't compared, SiGe among them. The channel's gap, which the barrier for electrons subtracts, is unchecked, as are the density, the permittivity and the bonds.", "properties": {}}, "caveats": ["The potential feels no long-range field, and it sets where the ions near the interface end up, and so the interface's dipole. Melting eight pairs again in r²SCAN moved their mean barriers by up to 0.7 eV, and the standard errors leave that out.", "A stack has a gap if r²SCAN gives it over 0.3 eV at its one k-point. The others are averaged in, and the mean is unsound if they are the majority.", "By our own rule, a cell is partly crystallised if its cations' strongest Bragg peak is over half a perfect crystal's. Glassy ones have 0.15 to 0.4 of it, and some lie between.", "The hybrid's gaps of these glasses can miss those of real films by about 2 eV either way. Silica's is 9.9 eV against a measured 8.9 (Afanas'ev and Stesmans, 2000)."], "against_photoemission": "This very pair wasn't compared. In the check's Si₀.₆Hf₀.₄O₂ on Si, the insulator's conduction edge over the channel's valence edge is 0.28 eV above one group's measured value, and the barrier for holes is 1.22 eV above one group's measured value. In the check's MgO on Si, the insulator's conduction edge over the channel's valence edge is 0.80 eV below one group's measured value, and the barrier for holes is 0.31 eV above what follows from that group's gap of the insulator. In the check's SiO₂ on Si, the insulator's conduction edge over the channel's valence edge is 0.11 eV below the median of 3 series of measurements (whose values span 0.2 eV), and the barrier for holes is 1.13 eV above the median of 5 series of measurements (whose values span 0.5 eV). This design may miss by another amount.", "this_stack": {"electron_barrier_ev": 1.476, "hole_barrier_ev": 5.267, "r2scan_gap_at_one_k_point_ev": 0.972}, "mean_of_all_stacks": {"electron_barrier_ev": 2.163, "hole_barrier_ev": 4.581, "percent_with_a_gap": 90.0}, "partly_crystallised": false, "strongest_bragg_peak_of_the_cations": 0.182, "mean_atom_of_the_channel_faces": {"bonds_to_insulator_anions": 2.0, "bonds_to_insulator_cations": 0.062, "bonds_along_the_face": 0.0, "share_with_under_four_bonds": 0.0}, "largest_force_left_ev_angstrom": 0.108, "quench_ps": 14.1, "structure_from_learned_potential": {"lattice_angstrom": [[10.88, 0.0, 0.0], [0.0, 10.88, 0.0], [0.0, 0.0, 31.523]], "sites_fractional": [["Si", 0.029, 0.0046, 0.4286], ["Si", 0.2351, 0.2174, 0.4355], ["Si", 0.0173, 0.5118, 0.4355], ["Si", 0.2141, 0.7313, 0.4365], ["Si", 0.532, 0.0237, 0.4255], ["Si", 0.7247, 0.2362, 0.4366], ["Si", 0.5096, 0.5451, 0.4385], ["Si", 0.723, 0.7503, 0.4382], ["Si", 0.1279, 0.3699, 0.3928], ["Si", 0.3755, 0.1246, 0.3877], ["Si", 0.1287, 0.8679, 0.3848], ["Si", 0.3667, 0.634, 0.3917], ["Si", 0.6149, 0.3825, 0.3952], ["Si", 0.8764, 0.1281, 0.3934], ["Si", 0.634, 0.8776, 0.3853], ["Si", 0.8722, 0.6301, 0.3951], ["Si", 0.0001, 0.2511, 0.3475], ["Si", 0.2532, 0.9983, 0.3443], ["Si", 0.9938, 0.7458, 0.3459], ["Si", 0.2515, 0.4979, 0.3478], ["Si", 0.4998, 0.2559, 0.3468], ["Si", 0.7585, 0.005, 0.3453], ["Si", 0.4977, 0.7519, 0.3461], ["Si", 0.7487, 0.5017, 0.3494], ["Si", 0.125, 0.125, 0.302], ["Si", 0.375, 0.375, 0.302], ["Si", 0.125, 0.625, 0.302], ["Si", 0.375, 0.875, 0.302], ["Si", 0.625, 0.125, 0.302], ["Si", 0.875, 0.375, 0.302], ["Si", 0.625, 0.625, 0.302], ["Si", 0.875, 0.875, 0.302], ["Si", 0.0, 0.0, 0.2589], ["Si", 0.25, 0.25, 0.2589], ["Si", 0.0, 0.5, 0.2589], ["Si", 0.25, 0.75, 0.2589], ["Si", 0.5, 0.0, 0.2589], ["Si", 0.75, 0.25, 0.2589], ["Si", 0.5, 0.5, 0.2589], ["Si", 0.75, 0.75, 0.2589], ["Si", 0.125, 0.375, 0.2157], ["Si", 0.375, 0.125, 0.2157], ["Si", 0.125, 0.875, 0.2157], ["Si", 0.375, 0.625, 0.2157], ["Si", 0.625, 0.375, 0.2157], ["Si", 0.875, 0.125, 0.2157], ["Si", 0.625, 0.875, 0.2157], ["Si", 0.875, 0.625, 0.2157], ["Si", 0.0, 0.25, 0.1726], ["Si", 0.25, 0.0, 0.1726], ["Si", 0.0, 0.75, 0.1726], ["Si", 0.25, 0.5, 0.1726], ["Si", 0.5, 0.25, 0.1726], ["Si", 0.75, 0.0, 0.1726], ["Si", 0.5, 0.75, 0.1726], ["Si", 0.75, 0.5, 0.1726], ["Si", 0.125, 0.125, 0.1294], ["Si", 0.375, 0.375, 0.1294], ["Si", 0.125, 0.625, 0.1294], ["Si", 0.375, 0.875, 0.1294], ["Si", 0.625, 0.125, 0.1294], ["Si", 0.875, 0.375, 0.1294], ["Si", 0.625, 0.625, 0.1294], ["Si", 0.875, 0.875, 0.1294], ["Si", 0.0033, 0.9982, 0.0878], ["Si", 0.2486, 0.2518, 0.0883], ["Si", 0.9957, 0.5057, 0.0859], ["Si", 0.2495, 0.7506, 0.0858], ["Si", 0.5069, 0.9933, 0.0863], ["Si", 0.7448, 0.2579, 0.0872], ["Si", 0.4959, 0.5046, 0.0844], ["Si", 0.7478, 0.7502, 0.0837], ["Si", 0.1259, 0.3768, 0.0464], ["Si", 0.3774, 0.1262, 0.0493], ["Si", 0.1287, 0.8823, 0.043], ["Si", 0.3692, 0.6254, 0.0397], ["Si", 0.6186, 0.3813, 0.0407], ["Si", 0.8857, 0.1359, 0.0502], ["Si", 0.6278, 0.8709, 0.0371], ["Si", 0.8746, 0.6326, 0.039], ["Si", 0.9858, 0.2731, 0.0033], ["Si", 0.271, 0.0005, 0.0036], ["Si", 0.0307, 0.7392, 0.9988], ["Si", 0.2205, 0.5111, 0.9991], ["Si", 0.5151, 0.2212, 0.0037], ["Si", 0.7471, 0.0372, 0.0082], ["Si", 0.4613, 0.7759, 0.9954], ["Si", 0.7713, 0.4774, 0.9995], ["O", 0.3682, 0.0029, 0.5349], ["O", 0.6294, 0.1272, 0.0022], ["O", 0.0917, 0.9108, 0.7371], ["Mg", 0.0616, 0.7335, 0.7394], ["Si", 0.4639, 0.037, 0.7727], ["O", 0.4605, 0.2202, 0.9541], ["Si", 0.1107, 0.7845, 0.9064], ["O", 0.8481, 0.3195, 0.8067], ["O", 0.7985, 0.487, 0.5382], ["O", 0.9521, 0.0681, 0.6929], ["Mg", 0.2559, 0.9407, 0.7142], ["Si", 0.7734, 0.6408, 0.7503], ["Mg", 0.1423, 0.3723, 0.694], ["O", 0.1008, 0.6677, 0.6862], ["Si", 0.4488, 0.6306, 0.5311], ["O", 0.9601, 0.3648, 0.6883], ["Mg", 0.9562, 0.688, 0.8216], ["O", 0.4694, 0.6054, 0.7121], ["O", 0.2621, 0.2448, 0.8042], ["O", 0.8207, 0.9134, 0.9028], ["O", 0.2512, 0.2343, 0.8889], ["O", 0.1248, 0.9377, 0.5405], ["O", 0.2604, 0.2392, 0.7155], ["O", 0.6071, 0.2716, 0.5815], ["Si", 0.187, 0.2876, 0.8464], ["O", 0.1331, 0.1864, 0.5567], ["O", 0.7333, 0.8152, 0.4831], ["O", 0.6146, 0.8533, 0.8731], ["O", 0.9755, 0.0892, 0.6058], ["O", 0.9626, 0.4362, 0.4771], ["O", 0.4769, 0.9708, 0.8181], ["O", 0.9373, 0.4679, 0.9034], ["O", 0.777, 0.2203, 0.6448], ["O", 0.3024, 0.634, 0.5469], ["O", 0.1076, 0.6363, 0.7902], ["O", 0.0283, 0.7919, 0.9506], ["Mg", 0.6445, 0.4477, 0.5676], ["O", 0.6123, 0.3931, 0.8012], ["Mg", 0.7801, 0.873, 0.7732], ["O", 0.6446, 0.0895, 0.9162], ["O", 0.9133, 0.8113, 0.5419], ["O", 0.508, 0.9441, 0.6295], ["Si", 0.228, 0.1787, 0.7599], ["O", 0.6623, 0.7363, 0.7574], ["O", 0.2271, 0.4165, 0.5743], ["O", 0.6098, 0.7492, 0.6625], ["O", 0.8865, 0.0217, 0.7746], ["Mg", 0.8786, 0.9562, 0.64], ["Si", 0.1704, 0.5013, 0.7898], ["O", 0.2853, 0.8572, 0.6021], ["Mg", 0.2784, 0.645, 0.6671], ["O", 0.4272, 0.5665, 0.8837], ["O", 0.6244, 0.1272, 0.4474], ["O", 0.4834, 0.3766, 0.7329], ["O", 0.8558, 0.1479, 0.8843], ["Si", 0.3877, 0.4899, 0.728], ["Mg", 0.6111, 0.574, 0.6719], ["O", 0.0489, 0.2405, 0.8498], ["Mg", 0.5247, 0.7817, 0.7178], ["O", 0.732, 0.5086, 0.9502], ["Si", 0.7574, 0.8094, 0.8745], ["O", 0.1186, 0.6174, 0.4485], ["Si", 0.648, 0.2845, 0.6309], ["Mg", 0.904, 0.6333, 0.5567], ["O", 0.1312, 0.1025, 0.4509], ["O", 0.8055, 0.5504, 0.7934], ["Mg", 0.1276, 0.5345, 0.9003], ["Mg", 0.9124, 0.3564, 0.7472], ["O", 0.4561, 0.5478, 0.4878], ["O", 0.7682, 0.296, 0.4826], ["O", 0.1144, 0.6156, 0.9944], ["Si", 0.4832, 0.9168, 0.8653], ["Si", 0.991, 0.9153, 0.5184], ["Mg", 0.9135, 0.1531, 0.823], ["Si", 0.7885, 0.0531, 0.9154], ["Si", 0.8026, 0.5309, 0.9054], ["O", 0.0627, 0.5791, 0.5432], ["O", 0.0904, 0.4098, 0.7604], ["O", 0.4769, 0.9413, 0.464], ["O", 0.2344, 0.6905, 0.9182], ["Mg", 0.2716, 0.824, 0.5383], ["O", 0.0448, 0.2489, 0.9566], ["O", 0.9244, 0.6113, 0.6246], ["Si", 0.7527, 0.4256, 0.8171], ["Mg", 0.5222, 0.4349, 0.8632], ["O", 0.7414, 0.8775, 0.6025], ["O", 0.23, 0.4461, 0.9524], ["O", 0.5337, 0.5784, 0.5673], ["Si", 0.9811, 0.155, 0.5589], ["Si", 0.3659, 0.907, 0.6405], ["O", 0.2947, 0.2372, 0.4811], ["O", 0.711, 0.2663, 0.7363], ["Mg", 0.2285, 0.0906, 0.5097], ["O", 0.4702, 0.7184, 0.9475], ["O", 0.9236, 0.0519, 0.5274], ["Si", 0.2134, 0.277, 0.5913], ["O", 0.3458, 0.212, 0.5974], ["Mg", 0.3608, 0.1971, 0.6614], ["O", 0.4678, 0.7826, 0.527], ["Mg", 0.4916, 0.1314, 0.5669], ["Si", 0.4854, 0.9296, 0.5144], ["Si", 0.6448, 0.8794, 0.641], ["O", 0.9905, 0.9109, 0.4674], ["O", 0.2901, 0.0252, 0.6602], ["O", 0.1418, 0.2752, 0.6366], ["O", 0.3126, 0.0488, 0.7619], ["O", 0.5201, 0.2671, 0.8752], ["Si", 0.5172, 0.1624, 0.9088], ["O", 0.0232, 0.8375, 0.6328], ["Si", 0.3838, 0.6897, 0.9054], ["Mg", 0.2473, 0.0477, 0.9025], ["O", 0.3138, 0.5103, 0.773], ["Mg", 0.8505, 0.4782, 0.6596], ["O", 0.6746, 0.4374, 0.6357], ["O", 0.5184, 0.1748, 0.7761], ["O", 0.8202, 0.8079, 0.8289], ["O", 0.2357, 0.0841, 0.9631], ["Mg", 0.9601, 0.283, 0.9033], ["O", 0.2892, 0.4767, 0.6897], ["O", 0.72, 0.9625, 0.676], ["O", 0.7621, 0.552, 0.7099], ["O", 0.3524, 0.8114, 0.6822], ["O", 0.171, 0.6278, 0.6148], ["O", 0.5977, 0.9964, 0.5381], ["O", 0.5218, 0.9551, 0.7366], ["O", 0.9193, 0.2857, 0.5477], ["O", 0.3679, 0.8924, 0.9889], ["Mg", 0.1306, 0.958, 0.6042], ["O", 0.7818, 0.6751, 0.8955], ["O", 0.1805, 0.4436, 0.8413], ["O", 0.1452, 0.9153, 0.8893], ["O", 0.7203, 0.4601, 0.867], ["Mg", 0.6929, 0.1322, 0.6928], ["O", 0.2519, 0.8017, 0.4781], ["O", 0.8292, 0.051, 0.9648], ["Mg", 0.7427, 0.8886, 0.5392], ["Si", 0.9983, 0.0293, 0.7394], ["O", 0.6282, 0.634, 0.4429], ["O", 0.0821, 0.14, 0.762], ["Si", 0.5847, 0.2997, 0.7594], ["O", 0.4344, 0.0351, 0.8952], ["O", 0.8713, 0.3672, 0.994], ["Mg", 0.9618, 0.2138, 0.6536], ["Si", 0.0443, 0.6901, 0.6386], ["O", 0.8924, 0.732, 0.7536], ["O", 0.0429, 0.6868, 0.8756], ["Si", 0.1855, 0.5581, 0.567], ["Mg", 0.2296, 0.2645, 0.9497], ["O", 0.5465, 0.2197, 0.6625], ["Si", 0.864, 0.3793, 0.5103], ["O", 0.3859, 0.8103, 0.8742]]}, "structure_after_r2scan": {"lattice_angstrom": [[10.88, 0.0, 0.0], [0.0, 10.88, 0.0], [0.0, 0.0, 31.523]], "sites_fractional": [["Si", 0.0269, 0.0058, 0.4257], ["Si", 0.2353, 0.217, 0.4334], ["Si", 0.0189, 0.5116, 0.4329], ["Si", 0.2148, 0.7317, 0.4334], ["Si", 0.5319, 0.0229, 0.4233], ["Si", 0.7247, 0.235, 0.4338], ["Si", 0.5123, 0.5434, 0.4353], ["Si", 0.7249, 0.749, 0.4356], ["Si", 0.1287, 0.3695, 0.3916], ["Si", 0.375, 0.1239, 0.3867], ["Si", 0.1277, 0.8682, 0.3832], ["Si", 0.3674, 0.6333, 0.3906], ["Si", 0.6152, 0.3816, 0.3937], ["Si", 0.8756, 0.1287, 0.3919], ["Si", 0.6342, 0.877, 0.384], ["Si", 0.873, 0.6296, 0.3942], ["Si", 0.0006, 0.251, 0.3465], ["Si", 0.253, 0.9983, 0.3434], ["Si", 0.9935, 0.7452, 0.3449], ["Si", 0.2517, 0.4981, 0.3468], ["Si", 0.4999, 0.2548, 0.346], ["Si", 0.7582, 0.0049, 0.3443], ["Si", 0.4978, 0.7513, 0.3453], ["Si", 0.7492, 0.5018, 0.3486], ["Si", 0.125, 0.125, 0.302], ["Si", 0.375, 0.375, 0.302], ["Si", 0.125, 0.625, 0.302], ["Si", 0.375, 0.875, 0.302], ["Si", 0.625, 0.125, 0.302], ["Si", 0.875, 0.375, 0.302], ["Si", 0.625, 0.625, 0.302], ["Si", 0.875, 0.875, 0.302], ["Si", 0.0, 0.0, 0.2589], ["Si", 0.25, 0.25, 0.2589], ["Si", 0.0, 0.5, 0.2589], ["Si", 0.25, 0.75, 0.2589], ["Si", 0.5, 0.0, 0.2589], ["Si", 0.75, 0.25, 0.2589], ["Si", 0.5, 0.5, 0.2589], ["Si", 0.75, 0.75, 0.2589], ["Si", 0.125, 0.375, 0.2157], ["Si", 0.375, 0.125, 0.2157], ["Si", 0.125, 0.875, 0.2157], ["Si", 0.375, 0.625, 0.2157], ["Si", 0.625, 0.375, 0.2157], ["Si", 0.875, 0.125, 0.2157], ["Si", 0.625, 0.875, 0.2157], ["Si", 0.875, 0.625, 0.2157], ["Si", 0.0, 0.25, 0.1726], ["Si", 0.25, 0.0, 0.1726], ["Si", 0.0, 0.75, 0.1726], ["Si", 0.25, 0.5, 0.1726], ["Si", 0.5, 0.25, 0.1726], ["Si", 0.75, 0.0, 0.1726], ["Si", 0.5, 0.75, 0.1726], ["Si", 0.75, 0.5, 0.1726], ["Si", 0.125, 0.125, 0.1294], ["Si", 0.375, 0.375, 0.1294], ["Si", 0.125, 0.625, 0.1294], ["Si", 0.375, 0.875, 0.1294], ["Si", 0.625, 0.125, 0.1294], ["Si", 0.875, 0.375, 0.1294], ["Si", 0.625, 0.625, 0.1294], ["Si", 0.875, 0.875, 0.1294], ["Si", 0.0046, 0.9963, 0.0874], ["Si", 0.2505, 0.2495, 0.0876], ["Si", 0.9962, 0.5046, 0.0853], ["Si", 0.2501, 0.7489, 0.0853], ["Si", 0.5072, 0.9923, 0.0858], ["Si", 0.7461, 0.2558, 0.0868], ["Si", 0.4961, 0.5034, 0.0838], ["Si", 0.7483, 0.7481, 0.0831], ["Si", 0.1246, 0.3727, 0.0457], ["Si", 0.3768, 0.122, 0.0475], ["Si", 0.1276, 0.8771, 0.0418], ["Si", 0.3673, 0.6223, 0.0383], ["Si", 0.6175, 0.3771, 0.0398], ["Si", 0.8852, 0.1318, 0.0493], ["Si", 0.6257, 0.8675, 0.0362], ["Si", 0.873, 0.6283, 0.037], ["Si", 0.9849, 0.2684, 0.0021], ["Si", 0.2712, 0.9931, 0.0021], ["Si", 0.0316, 0.7328, 0.9971], ["Si", 0.2181, 0.5063, 0.9978], ["Si", 0.5179, 0.2146, 0.0022], ["Si", 0.7472, 0.031, 0.0076], ["Si", 0.4603, 0.7713, 0.994], ["Si", 0.7703, 0.4694, 0.9979], ["O", 0.3679, 0.0005, 0.5319], ["O", 0.6357, 0.1261, 0.9974], ["O", 0.0984, 0.904, 0.7338], ["Mg", 0.064, 0.7251, 0.7364], ["Si", 0.4517, 0.0203, 0.772], ["O", 0.4647, 0.2114, 0.9518], ["Si", 0.1149, 0.7794, 0.9053], ["O", 0.8473, 0.3054, 0.8048], ["O", 0.7982, 0.4838, 0.5347], ["O", 0.9479, 0.0566, 0.6907], ["Mg", 0.2778, 0.9258, 0.7163], ["Si", 0.7741, 0.63, 0.748], ["Mg", 0.1406, 0.3653, 0.6923], ["O", 0.0931, 0.6501, 0.6832], ["Si", 0.4491, 0.627, 0.5284], ["O", 0.9586, 0.3527, 0.687], ["Mg", 0.9664, 0.6835, 0.821], ["O", 0.4793, 0.5849, 0.7116], ["O", 0.2578, 0.2465, 0.8022], ["O", 0.8251, 0.901, 0.9007], ["O", 0.252, 0.2298, 0.8875], ["O", 0.1228, 0.9348, 0.5364], ["O", 0.2567, 0.2301, 0.7137], ["O", 0.6055, 0.2659, 0.5777], ["Si", 0.1859, 0.284, 0.8457], ["O", 0.1329, 0.1829, 0.5543], ["O", 0.7332, 0.8116, 0.4811], ["O", 0.6183, 0.842, 0.8705], ["O", 0.9755, 0.0809, 0.6027], ["O", 0.9642, 0.4336, 0.4742], ["O", 0.4848, 0.963, 0.8172], ["O", 0.9353, 0.4578, 0.901], ["O", 0.7798, 0.2102, 0.6394], ["O", 0.3025, 0.6287, 0.544], ["O", 0.1129, 0.6309, 0.788], ["O", 0.0339, 0.7932, 0.9493], ["Mg", 0.6441, 0.442, 0.564], ["O", 0.6101, 0.3694, 0.7991], ["Mg", 0.7883, 0.8593, 0.7726], ["O", 0.6462, 0.0722, 0.9135], ["O", 0.9122, 0.8101, 0.5393], ["O", 0.5042, 0.9282, 0.6261], ["Si", 0.2223, 0.1759, 0.7589], ["O", 0.6665, 0.7311, 0.7543], ["O", 0.2264, 0.4114, 0.5717], ["O", 0.6091, 0.7379, 0.6603], ["O", 0.891, 0.0075, 0.7726], ["Mg", 0.8749, 0.9483, 0.6385], ["Si", 0.1718, 0.494, 0.7883], ["O", 0.2779, 0.8596, 0.5986], ["Mg", 0.2705, 0.6291, 0.6633], ["O", 0.4281, 0.5552, 0.8829], ["O", 0.6243, 0.1266, 0.4448], ["O", 0.4773, 0.3546, 0.7315], ["O", 0.8578, 0.1348, 0.8835], ["Si", 0.3896, 0.4747, 0.7262], ["Mg", 0.614, 0.5629, 0.6687], ["O", 0.0488, 0.2338, 0.8486], ["Mg", 0.5228, 0.7604, 0.716], ["O", 0.7273, 0.4957, 0.9479], ["Si", 0.7603, 0.797, 0.8731], ["O", 0.1191, 0.6177, 0.4458], ["Si", 0.6502, 0.2756, 0.6267], ["Mg", 0.9038, 0.6294, 0.553], ["O", 0.1303, 0.1022, 0.4478], ["O", 0.796, 0.5333, 0.7894], ["Mg", 0.1248, 0.5293, 0.9033], ["Mg", 0.9151, 0.3431, 0.7463], ["O", 0.4588, 0.5454, 0.485], ["O", 0.7698, 0.2931, 0.4798], ["O", 0.1087, 0.6056, 0.9876], ["Si", 0.4862, 0.9052, 0.8643], ["Si", 0.9882, 0.9137, 0.5149], ["Mg", 0.9157, 0.1415, 0.8226], ["Si", 0.7911, 0.0392, 0.9147], ["Si", 0.7997, 0.5182, 0.9036], ["O", 0.063, 0.5761, 0.539], ["O", 0.0901, 0.4052, 0.7583], ["O", 0.4796, 0.9387, 0.4618], ["O", 0.2382, 0.6857, 0.9169], ["Mg", 0.2707, 0.8212, 0.5353], ["O", 0.0455, 0.2411, 0.9557], ["O", 0.9217, 0.6, 0.6204], ["Si", 0.7488, 0.4096, 0.8148], ["Mg", 0.5216, 0.4195, 0.865], ["O", 0.7393, 0.8712, 0.6014], ["O", 0.2325, 0.4394, 0.9512], ["O", 0.5339, 0.5743, 0.5648], ["Si", 0.9811, 0.1518, 0.5564], ["Si", 0.3614, 0.8956, 0.6383], ["O", 0.295, 0.2338, 0.4794], ["O", 0.7142, 0.262, 0.7322], ["Mg", 0.2272, 0.0861, 0.5067], ["O", 0.4738, 0.7128, 0.9457], ["O", 0.9238, 0.0516, 0.5238], ["Si", 0.2116, 0.2722, 0.5895], ["O", 0.3433, 0.2064, 0.5967], ["Mg", 0.3644, 0.1867, 0.6608], ["O", 0.4669, 0.779, 0.5246], ["Mg", 0.4875, 0.1269, 0.5645], ["Si", 0.4856, 0.9262, 0.5121], ["Si", 0.6404, 0.8695, 0.6395], ["O", 0.9869, 0.9102, 0.4639], ["O", 0.3009, 0.0148, 0.6622], ["O", 0.1355, 0.2723, 0.6337], ["O", 0.3022, 0.047, 0.7657], ["O", 0.5235, 0.249, 0.8721], ["Si", 0.52, 0.1482, 0.9075], ["O", 0.0172, 0.8268, 0.6304], ["Si", 0.3869, 0.6801, 0.9044], ["Mg", 0.2465, 0.0414, 0.9013], ["O", 0.3142, 0.5008, 0.7703], ["Mg", 0.8528, 0.4678, 0.6576], ["O", 0.6774, 0.4277, 0.6321], ["O", 0.5314, 0.1444, 0.7659], ["O", 0.8244, 0.7938, 0.8276], ["O", 0.2357, 0.0765, 0.9613], ["Mg", 0.9586, 0.2726, 0.9029], ["O", 0.2925, 0.4654, 0.687], ["O", 0.7108, 0.9546, 0.6753], ["O", 0.7642, 0.5479, 0.7059], ["O", 0.3467, 0.7888, 0.676], ["O", 0.1668, 0.6228, 0.611], ["O", 0.5971, 0.9926, 0.5364], ["O", 0.4651, 0.9187, 0.7358], ["O", 0.9207, 0.2836, 0.5452], ["O", 0.3665, 0.8864, 0.9847], ["Mg", 0.1204, 0.9474, 0.6002], ["O", 0.7803, 0.6621, 0.8935], ["O", 0.1779, 0.4391, 0.8397], ["O", 0.1488, 0.9074, 0.8851], ["O", 0.7178, 0.4477, 0.8645], ["Mg", 0.7007, 0.1283, 0.6892], ["O", 0.2531, 0.8022, 0.4752], ["O", 0.8304, 0.0362, 0.9639], ["Mg", 0.7401, 0.8833, 0.5377], ["Si", 0.0013, 0.0195, 0.7369], ["O", 0.6313, 0.6313, 0.4397], ["O", 0.0758, 0.1377, 0.759], ["Si", 0.5858, 0.2824, 0.756], ["O", 0.4343, 0.0225, 0.8939], ["O", 0.8712, 0.3609, 0.9897], ["Mg", 0.9635, 0.2043, 0.6514], ["Si", 0.0393, 0.6796, 0.6358], ["O", 0.8962, 0.7171, 0.7527], ["O", 0.0452, 0.6793, 0.8756], ["Si", 0.1847, 0.5526, 0.5635], ["Mg", 0.23, 0.2575, 0.9496], ["O", 0.5506, 0.2098, 0.6585], ["Si", 0.8658, 0.3764, 0.5074], ["O", 0.3908, 0.796, 0.8706]]}, "definitions": "The barrier for holes is the channel's valence edge less the insulator's, and that for electrons is the insulator's conduction edge less the channel's. By our own rule, the glass's valence edge passes over one filled level for every 20 anions, which in oxides usually puts it 0.2 to 0.7 eV under the highest, and with nitrogen can put it further. Its conduction edge passes over up to as many empty levels that are spread over fewer than ten atoms.", "run_times": ["r²SCAN and HSE06 on the channel's crystal in our DFT code (8 atoms): 26 s on 16 vCPUs (Intel Xeon).", "melt, quench and vibrations of the glass with PET-MAD, 6 runs (120 atoms): 3,242 to 4,259 s each on 4 vCPUs (AMD EPYC).", "r²SCAN relaxation of the glass in our DFT code, 6 runs (120 atoms): 161 to 710 s each on 16 vCPUs (Intel Xeon).", "levels of the glass in our DFT code, once with HSE06 and twice with dielectric-dependent PBE0, 6 runs (120 atoms): 285 to 844 s each on 16 vCPUs (AMD EPYC, Intel Xeon).", "melt and quench of the insulator on the channel with PET-MAD, 10 runs (239 atoms): 535 to 1,607 s each on 16 vCPUs (AMD EPYC, Intel Xeon).", "r²SCAN relaxation of the stack in our DFT code, 10 runs (239 atoms): 102 to 289 s each on 16 vCPUs (AMD EPYC, Intel Xeon)."]}